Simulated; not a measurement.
{"material": "Gd on InAlP₂(110)", "family": "semiconductors under one contact", "design": {"semiconductor": "InAlP2", "face": "(110)", "contact": "Gd"}, "name": "Gd on InAlP₂(110)", "semiconductor": "InAlP2", "semiconductor_face": "(110)", "contact": "Gd", "contact_structure": "hcp", "contact_space_group": "P6_3/mmc", "spin": "none, so any magnetic order is left out", "terminating_element": null, "segregated_element": null, "method": "Periodic cells of alternating semiconductor and contact, each with two interfaces and its own orientation of the contact, which takes the strain. The learned potential PET-MAD chose each cell's endings and arrangement. Our DFT code then relaxed all but the semiconductor's middle in r²SCAN (with that build's own PAW datasets, at 510 eV). That build's own runs of the bulk crystals set its energies and levels against tables of the crystals' lattices, energies of formation and HSE06 band edges. Those tables and the comparison with measurements were made beforehand, with older builds of our DFT code. A barrier joins r²SCAN's Fermi level to the bulk's HSE06 band edges through the electrostatic potential in that middle, with spin–orbit coupling in the valence edge. It and the interface energy are means of the cell's two interfaces. The interface energy is against the bulk semiconductor and the strained contact, whose strain energy is the learned potential's, at the chemical potentials given, which are in the middle of any range that is left free, and against the pure element for any added atoms. That with no reservoir has each cell at the potentials that favour it least, of those that the two crystals allow with the difference between the two mixed elements held as given. A relaxation has settled once its forces are under 0.12 eV/Å and the next step promises under 0.03 eV, or once they are under 0.35 eV/Å and two steps have gained under 0.03 eV.", "check_against_measurements": {"summary": "The calculated electron barriers were compared with 84 published values, for cleanly laid metals and a few silicides on 16 semiconductors, and their difference between two semiconductors under one contact was 0.42 eV off (root mean square), or 0.38 eV without two partly finished cases. Diamond, SiC, GaN and ZnO were then set aside, as their barriers had been 0.6 to 1.2 eV off in separate checks of changing the contact, and on the other eleven it was 0.30 eV off, against 0.58 eV for predicting none, with barriers that were 0.16 eV too low on average, and nearly 0.4 eV on ZnS, ZnTe and CdTe. The difference between two contacts on one III–V crystal was worse than predicting none, and so was that between two nitrides or other such compounds on Si or Ge. On Ge, counting a later comparison, six of the seven contacts that were calculated under 0.35 eV measure 0.49 to 0.60. The ordered alloys, InAs, GaSb, AlSb, AlP, BP, BAs, BeTe, CdSe, the polar faces of CdS, compound contacts on any of these but Si and Ge, hole barriers, interface energies and the effect of changing the face are unchecked.", "properties": {"electron barrier": {"bar": "missed, with an error in a change of 0.42 eV, against a bar of 0.40 and 1.50 for predicting no change, once two partly finished cases are counted", "least_change_taken_as_resolved": "0.45 eV"}}, "failed": {"a barrier's change between two contacts on one III–V crystal": "an error in a change of 0.22 eV, against a bar of 0.40 and 0.17 for predicting no change", "a barrier's change between two nitrides or other such compounds on Si or Ge": "an error in a change of 0.36 eV, against a bar of 0.40 and 0.26 for predicting no change"}}, "notes": ["the 4f electrons of Gd are held in the core, as for a trivalent atom", "every interface is clean and at 0 K; the search lets the outer 3 to 4 Å of each crystal mix, which for a reactive metal can take up most or all of the contact, as that may be only 11 Å thick", "the search is short and can miss the lowest arrangement, and the barriers have no image lowering or band bending", "the k-mesh is shifted to leave out the zone's centre, so states at a band's very edge aren't sampled; a negative barrier means that the Fermi level lies in the band, and its size is rough", "VASP supplied the band edges' small steps from the k-mesh to the true extrema, and the spin–orbit shift", "the learned potential was given Y in place of Gd", "the two mixed elements' chemical potentials differ as the energies of formation of InP and AlP do, or as nearly as the contact allows", "InAlP₂ is an ordered crystal, which stands for the alloy with equal parts"], "caution": "Some of these results are doubtful; see the notes after them.", "electron_barrier_eV": 0.79, "hole_barrier_eV": 1.44, "hse06_band_gap_eV": 2.23, "interface_energy_J_per_m2": -2.82, "interface_energy_with_no_reservoir_J_per_m2": -2.64, "values_are": "means over the cells", "cells_without_a_result": 0, "barrier_standard_error_eV": 0.14, "barrier_standard_error_is": "from the 0.14 eV by which such a contact's cells usually scatter", "chemical_potentials_against_the_elements_eV": {"In": -0.36, "Al": -1.1, "P": -0.36, "Gd": 0.0}, "cells": [{"contact_face": "(0001)", "contact_strains_percent": [3.5, -5.4], "area_angstrom2": 114.2, "formula": "Al34Gd49In35P76", "electron_barrier_eV": 0.79, "hole_barrier_eV": 1.44, "interface_energy_J_per_m2": -2.82, "k_mesh": [4, 2, 1], "largest_force_eV_per_angstrom": 0.096, "relaxation_settled": true, "thickest_mixed_layer_angstrom": 6.1, "contact_atoms": 49, "contact_atoms_over_3.6_angstrom_from_the_semiconductors": 6, "structure_from_the_learned_potential": {"lattice_angstrom": [[-8.024, 5.692, 0.0], [-4.012, -11.384, 0.0], [2.523, 4.305, 41.704]], "species": ["P", "In", "Gd", "Gd", "Gd", "Gd", "Gd", "Gd", "Gd", "Gd", "Gd", "P", "P", "P", "Gd", "P", "In", "In", "P", "Gd", "Gd", "Gd", "In", "Gd", "P", "Gd", "Gd", "Gd", "Gd", "Gd", "P", "P", "Al", "P", "In", "P", "Al", "P", "P", "P", "P", "Al", "Al", "Al", "Al", "P", "Al", "In", "In", "In", "In", "In", "P", "P", "P", "P", "P", "Al", "P", "Al", "P", "Al", "P", "Al", "P", "Al", "P", "In", "In", "In", "In", "In", "P", "P", "P", "P", "P", "Al", "P", "Al", "P", "Al", "P", "Al", "P", "Al", "P", "In", "In", "In", "In", "In", "P", "P", "P", "P", "P", "Al", "P", "Al", "P", "Al", "P", "Al", "P", "Al", "P", "In", "In", "In", "In", "In", "P", "P", "P", "P", "P", "Al", "P", "Al", "P", "Al", "P", "Al", "P", "Al", "P", "P", "P", "P", "P", "P", "In", "In", "In", "In", "In", "Al", "Al", "Al", "Al", "P", "P", "Al", "P", "P", "P", "In", "Gd", "P", "P", "In", "P", "Gd", "In", "In", "Gd", "Al", "P", "Al", "Gd", "Gd", "Gd", "Gd", "Gd", "Gd", "Gd", "P", "In", "P", "P", "P", "P", "P", "Gd", "Gd", "Gd", "Gd", "Gd", "Gd", "Gd", "Gd", "Gd", "Gd", "Gd", "Gd", "Gd", "Gd", "Gd", "Gd", "Gd", "Gd", "Gd", "Gd"], "cartesian_positions_angstrom": [[-8.534, -2.903, -18.343], [-3.299, -3.862, -18.105], [-10.537, -4.864, -18.102], [-5.077, 3.554, -18.157], [-5.72, -9.212, -18.119], [-2.992, -7.167, -17.777], [-8.111, 0.501, -17.719], [-0.92, -1.779, -17.818], [-6.323, -5.348, -17.437], [-5.944, -2.113, -17.764], [-4.37, 0.59, -16.956], [-6.715, 2.414, -16.286], [-8.644, -5.988, -16.162], [-1.544, 0.172, -15.954], [-8.768, -3.307, -15.548], [-9.426, -0.624, -15.482], [-3.942, -5.402, -15.35], [-4.026, -8.971, -15.272], [-6.109, -3.179, -15.222], [-7.012, 5.026, -14.945], [-7.237, -8.111, -14.907], [-3.502, -2.13, -15.003], [-8.665, 2.218, -14.642], [-6.809, -0.554, -14.366], [-4.415, 0.747, -14.018], [-1.864, 0.329, -12.968], [-5.803, -4.787, -12.922], [-2.028, -5.317, -12.738], [-5.867, 2.624, -12.436], [-10.538, -3.435, -12.319], [-7.816, -6.796, -12.311], [-7.445, 4.961, -12.267], [-5.93, -8.241, -12.018], [-8.16, -1.58, -11.965], [-3.301, -2.325, -11.92], [-4.051, -6.86, -11.862], [-5.956, -2.151, -11.268], [-2.041, 1.315, -10.27], [-2.009, -4.261, -10.141], [-6.018, 1.219, -10.121], [-6.074, -4.316, -10.086], [-8.03, -5.738, -10.075], [-7.951, 5.7, -10.054], [-8.045, -0.051, -10.047], [-4.075, -0.22, -10.076], [-9.983, -4.395, -9.908], [-3.998, -5.588, -9.876], [-6.012, 2.79, -8.086], [-6.019, -8.601, -8.088], [-1.97, -2.843, -8.011], [-10.017, -2.818, -7.975], [-6.025, -2.791, -7.973], [-8.009, 4.39, -8.059], [-8.004, -7.036, -8.062], [-8.046, -1.262, -8.007], [-4.028, -7.006, -7.984], [-3.971, -1.306, -7.969], [-8.024, -5.692, -6.018], [-6.018, 1.294, -6.018], [-8.024, 0.0, -6.018], [-10.03, -4.398, -6.018], [-4.012, -5.692, -6.018], [-2.006, 1.294, -6.018], [-4.012, 0.0, -6.018], [-6.018, -4.398, -6.018], [-12.035, -5.692, -6.018], [-2.006, -4.398, -6.018], [-6.018, 2.846, -4.012], [-10.03, -2.846, -4.012], [-6.018, -8.538, -4.012], [-6.018, -2.846, -4.012], [-2.006, -2.846, -4.012], [-8.024, -6.986, -4.012], [-8.024, -1.294, -4.012], [-4.012, -6.986, -4.012], [-4.012, -1.294, -4.012], [-8.024, 4.398, -4.012], [-8.024, -5.692, -2.006], [-6.018, 1.294, -2.006], [-8.024, 0.0, -2.006], [-10.03, -4.398, -2.006], [-4.012, -5.692, -2.006], [-2.006, 1.294, -2.006], [-4.012, 0.0, -2.006], [-6.018, -4.398, -2.006], [-12.035, -5.692, -2.006], [-2.006, -4.398, -2.006], [-6.018, 2.846, -0.0], [-10.03, -2.846, -0.0], [-6.018, -8.538, -0.0], [-6.018, -2.846, -0.0], [-2.006, -2.846, -0.0], [-8.024, -6.986, 0.0], [-8.024, -1.294, 0.0], [-4.012, -6.986, 0.0], [-4.012, -1.294, 0.0], [-8.024, 4.398, 0.0], [-8.024, -5.692, 2.006], [-6.018, 1.294, 2.006], [-8.024, 0.0, 2.006], [-10.03, -4.398, 2.006], [-4.012, -5.692, 2.006], [-2.006, 1.294, 2.006], [-4.012, 0.0, 2.006], [-6.018, -4.398, 2.006], [-12.035, -5.692, 2.006], [-2.006, -4.398, 2.006], [-6.018, 2.846, 4.012], [-10.03, -2.846, 4.012], [-6.018, -8.538, 4.012], [-6.018, -2.846, 4.012], [-2.006, -2.846, 4.012], [-8.024, -6.986, 4.012], [-8.024, -1.294, 4.012], [-4.012, -6.986, 4.012], [-4.012, -1.294, 4.012], [-8.024, 4.398, 4.012], [-8.024, -5.692, 6.018], [-6.018, 1.294, 6.018], [-8.024, 0.0, 6.018], [-10.03, -4.398, 6.018], [-4.012, -5.692, 6.018], [-2.006, 1.294, 6.018], [-4.012, 0.0, 6.018], [-6.018, -4.398, 6.018], [-12.035, -5.692, 6.018], [-2.006, -4.398, 6.018], [-8.066, -7.032, 7.933], [-4.011, -6.988, 7.968], [-3.991, -1.274, 8.044], [-8.017, -1.258, 8.05], [-7.991, 4.314, 8.066], [-6.024, -2.794, 7.956], [-6.013, -8.495, 7.964], [-10.02, -2.813, 7.999], [-2.011, -2.871, 8.07], [-6.002, 2.678, 8.179], [-8.004, -5.677, 9.895], [-4.102, -5.692, 9.924], [-8.049, 5.722, 9.983], [-3.802, 0.076, 10.026], [-10.021, -4.415, 9.952], [-1.914, 1.464, 10.034], [-8.077, -0.038, 10.122], [-2.045, -4.472, 10.082], [-6.034, -4.272, 10.065], [-5.999, 1.219, 10.437], [-7.19, -7.66, 11.528], [-5.578, -1.928, 11.502], [-4.751, -6.786, 11.965], [-8.171, -1.306, 12.209], [-9.944, -3.367, 12.264], [-8.128, 5.028, 12.37], [-5.946, 3.34, 12.469], [-2.9, -0.918, 12.507], [-2.325, -4.093, 12.58], [-5.146, -9.502, 12.71], [-5.798, -4.737, 12.684], [-8.372, -5.436, 13.001], [-8.63, 3.295, 14.154], [-7.578, 0.427, 14.38], [-3.311, -6.886, 14.352], [-7.658, -2.989, 14.496], [-10.816, -5.363, 14.802], [-3.916, -3.016, 14.812], [-7.251, -6.886, 14.984], [-3.57, 0.679, 15.143], [-4.872, -9.061, 15.529], [-5.978, 2.916, 15.568], [-5.715, -1.313, 15.968], [-1.803, -1.389, 15.993], [-5.031, -5.373, 15.879], [-9.24, -0.948, 16.025], [-8.61, -4.71, 16.327], [-10.286, -2.955, 17.616], [-8.211, 3.007, 17.919], [-2.896, -5.151, 17.725], [-1.066, 0.585, 17.882], [-6.424, -3.89, 17.733], [-5.677, -7.417, 17.938], [-7.406, -0.52, 18.059], [-3.729, -1.555, 18.08], [-9.291, -6.426, 18.221], [-4.701, 1.694, 18.194], [-1.827, -1.386, 21.06], [-6.167, 2.976, 21.011], [-2.429, 1.939, 20.746], [-9.112, 0.94, 20.721], [-5.43, -0.369, 21.082], [-3.682, -7.145, 20.753], [-8.324, -2.662, 20.712], [-4.56, -3.695, 20.645], [-10.998, -5.003, 20.886], [-7.248, -6.14, 21.163]]}, "structure_relaxed_in_r2scan": {"lattice_angstrom": [[-8.024, 5.692, 0.0], [-4.012, -11.384, 0.0], [2.701, 4.418, 41.805]], "species": ["P", "In", "Gd", "Gd", "Gd", "Gd", "Gd", "Gd", "Gd", "Gd", "Gd", "P", "P", "P", "Gd", "P", "In", "In", "P", "Gd", "Gd", "Gd", "In", "Gd", "P", "Gd", "Gd", "Gd", "Gd", "Gd", "P", "P", "Al", "P", "In", "P", "Al", "P", "P", "P", "P", "Al", "Al", "Al", "Al", "P", "Al", "In", "In", "In", "In", "In", "P", "P", "P", "P", "P", "Al", "P", "Al", "P", "Al", "P", "Al", "P", "Al", "P", "In", "In", "In", "In", "In", "P", "P", "P", "P", "P", "Al", "P", "Al", "P", "Al", "P", "Al", "P", "Al", "P", "In", "In", "In", "In", "In", "P", "P", "P", "P", "P", "Al", "P", "Al", "P", "Al", "P", "Al", "P", "Al", "P", "In", "In", "In", "In", "In", "P", "P", "P", "P", "P", "Al", "P", "Al", "P", "Al", "P", "Al", "P", "Al", "P", "P", "P", "P", "P", "P", "In", "In", "In", "In", "In", "Al", "Al", "Al", "Al", "P", "P", "Al", "P", "P", "P", "In", "Gd", "P", "P", "In", "P", "Gd", "In", "In", "Gd", "Al", "P", "Al", "Gd", "Gd", "Gd", "Gd", "Gd", "Gd", "Gd", "P", "In", "P", "P", "P", "P", "P", "Gd", "Gd", "Gd", "Gd", "Gd", "Gd", "Gd", "Gd", "Gd", "Gd", "Gd", "Gd", "Gd", "Gd", "Gd", "Gd", "Gd", "Gd", "Gd", "Gd"], "cartesian_positions_angstrom": [[-8.28, -2.957, -18.488], [-3.26, -4.118, -17.988], [-10.401, -4.899, -18.474], [-5.062, 3.401, -18.212], [-5.768, -9.53, -18.117], [-3.107, -7.346, -17.863], [-8.089, 0.131, -17.996], [-0.94, -1.974, -17.887], [-6.364, -5.378, -17.598], [-5.675, -2.144, -17.73], [-4.405, 0.591, -16.67], [-6.87, 2.189, -16.522], [-8.659, -6.107, -16.249], [-1.644, -0.072, -15.909], [-8.781, -3.396, -15.78], [-9.54, -0.725, -15.539], [-4.117, -5.551, -15.333], [-3.984, -9.239, -15.44], [-6.157, -3.242, -15.251], [-7.051, 4.795, -15.074], [-7.019, -7.998, -14.908], [-3.607, -2.221, -14.802], [-8.838, 2.016, -14.932], [-6.911, -0.653, -14.375], [-4.521, 0.691, -13.854], [-1.868, 0.358, -13.067], [-5.916, -4.803, -12.945], [-2.077, -5.312, -12.767], [-5.907, 2.602, -12.358], [-10.518, -3.363, -12.441], [-7.828, -6.899, -12.222], [-7.445, 4.989, -12.32], [-5.924, -8.287, -11.917], [-8.128, -1.535, -11.904], [-3.108, -2.344, -11.783], [-4.085, -6.865, -11.851], [-5.859, -2.182, -11.411], [-2.034, 1.303, -10.198], [-2.008, -4.271, -10.094], [-6.006, 1.194, -10.042], [-6.06, -4.292, -10.077], [-8.03, -5.726, -10.093], [-7.945, 5.698, -10.094], [-8.042, -0.043, -10.016], [-4.042, -0.203, -10.078], [-9.992, -4.397, -9.985], [-4.005, -5.589, -9.884], [-6.007, 2.824, -8.067], [-6.031, -8.578, -8.08], [-1.97, -2.821, -7.99], [-10.025, -2.84, -8.026], [-6.033, -2.796, -7.983], [-8.009, 4.41, -8.065], [-8.009, -7.0, -8.056], [-8.054, -1.275, -7.99], [-4.028, -6.999, -7.985], [-3.986, -1.306, -7.967], [-8.024, -5.692, -6.018], [-6.018, 1.294, -6.018], [-8.024, 0.0, -6.018], [-10.03, -4.398, -6.018], [-4.012, -5.692, -6.018], [-2.006, 1.294, -6.018], [-4.012, 0.0, -6.018], [-6.018, -4.398, -6.018], [-12.035, -5.692, -6.018], [-2.006, -4.398, -6.018], [-6.018, 2.846, -4.012], [-10.03, -2.846, -4.012], [-6.018, -8.538, -4.012], [-6.018, -2.846, -4.012], [-2.006, -2.846, -4.012], [-8.024, -6.986, -4.012], [-8.024, -1.294, -4.012], [-4.012, -6.986, -4.012], [-4.012, -1.294, -4.012], [-8.024, 4.398, -4.012], [-8.024, -5.692, -2.006], [-6.018, 1.294, -2.006], [-8.024, 0.0, -2.006], [-10.03, -4.398, -2.006], [-4.012, -5.692, -2.006], [-2.006, 1.294, -2.006], [-4.012, 0.0, -2.006], [-6.018, -4.398, -2.006], [-12.035, -5.692, -2.006], [-2.006, -4.398, -2.006], [-6.018, 2.846, 0.0], [-10.03, -2.846, 0.0], [-6.018, -8.538, 0.0], [-6.018, -2.846, 0.0], [-2.006, -2.846, 0.0], [-8.024, -6.986, 0.0], [-8.024, -1.294, 0.0], [-4.012, -6.986, 0.0], [-4.012, -1.294, 0.0], [-8.024, 4.398, 0.0], [-8.024, -5.692, 2.006], [-6.018, 1.294, 2.006], [-8.024, 0.0, 2.006], [-10.03, -4.398, 2.006], [-4.012, -5.692, 2.006], [-2.006, 1.294, 2.006], [-4.012, 0.0, 2.006], [-6.018, -4.398, 2.006], [-12.035, -5.692, 2.006], [-2.006, -4.398, 2.006], [-6.018, 2.846, 4.012], [-10.03, -2.846, 4.012], [-6.018, -8.538, 4.012], [-6.018, -2.846, 4.012], [-2.006, -2.846, 4.012], [-8.024, -6.986, 4.012], [-8.024, -1.294, 4.012], [-4.012, -6.986, 4.012], [-4.012, -1.294, 4.012], [-8.024, 4.398, 4.012], [-8.024, -5.692, 6.018], [-6.018, 1.294, 6.018], [-8.024, 0.0, 6.018], [-10.03, -4.398, 6.018], [-4.012, -5.692, 6.018], [-2.006, 1.294, 6.018], [-4.012, 0.0, 6.018], [-6.018, -4.398, 6.018], [-12.035, -5.692, 6.018], [-2.006, -4.398, 6.018], [-8.077, -7.008, 7.948], [-4.0, -6.99, 7.97], [-3.994, -1.279, 8.018], [-8.016, -1.259, 8.051], [-7.991, 4.329, 8.045], [-6.025, -2.812, 7.988], [-6.024, -8.472, 7.957], [-10.005, -2.826, 8.023], [-2.01, -2.866, 8.083], [-6.002, 2.698, 8.173], [-8.016, -5.695, 9.94], [-4.086, -5.668, 9.917], [-8.034, 5.739, 9.95], [-3.828, 0.059, 10.004], [-10.022, -4.394, 10.014], [-1.941, 1.452, 10.001], [-8.062, -0.056, 10.142], [-2.026, -4.472, 10.088], [-6.033, -4.297, 10.067], [-5.986, 1.214, 10.375], [-7.098, -7.64, 11.565], [-5.58, -1.998, 11.532], [-4.675, -6.759, 11.947], [-8.18, -1.272, 12.266], [-9.836, -3.365, 12.355], [-8.104, 4.988, 12.301], [-5.881, 3.342, 12.396], [-2.852, -0.898, 12.465], [-2.324, -4.024, 12.568], [-5.013, -9.488, 12.658], [-5.627, -4.766, 12.968], [-8.188, -5.358, 13.053], [-8.564, 3.296, 14.112], [-7.477, 0.389, 14.437], [-3.289, -6.849, 14.392], [-7.578, -3.04, 14.759], [-10.878, -5.369, 14.852], [-3.81, -2.879, 14.85], [-7.28, -6.884, 15.063], [-3.431, 0.791, 15.078], [-4.859, -8.993, 15.567], [-5.976, 2.943, 15.505], [-5.582, -1.057, 16.064], [-1.677, -1.242, 15.9], [-5.171, -5.157, 15.693], [-9.221, -0.919, 16.103], [-8.696, -4.87, 16.449], [-10.288, -2.999, 17.687], [-8.351, 2.816, 17.721], [-3.082, -5.288, 17.818], [-1.071, 0.56, 18.001], [-6.562, -4.082, 18.025], [-5.759, -7.526, 18.015], [-7.436, -0.701, 18.213], [-3.642, -1.73, 18.076], [-9.343, -6.617, 18.403], [-4.787, 1.423, 17.991], [-1.73, -1.405, 21.035], [-6.467, 2.592, 20.886], [-2.832, 1.949, 20.793], [-9.352, 0.864, 20.678], [-5.234, -0.536, 20.995], [-3.77, -7.352, 20.855], [-8.383, -2.795, 20.803], [-4.475, -3.726, 20.739], [-11.079, -5.117, 21.058], [-7.119, -6.091, 21.162]]}}], "notes_on_the_results": {"notes": ["in cell 1 the two interfaces together are rich in the semiconductor's anions, as the search could choose among a face's endings and add atoms; a real contact with fewer to draw on could have another barrier", "in its cell the two crystals have mixed, so the interface isn't abrupt: the barrier there is that of the mixed layer found, and not of the contact's own crystal and face, and the interface energy includes the heat of that reaction, as far as this thin cell and short search let it go", "the search could add or remove atoms at the chemical potentials given, as if from a reservoir, and the interface energy includes what that gained; had the two crystals been their only source, with pure elements left over or the alloy's proportions shifted, the same cells would give −2.64 J/m², or less if those elements reacted in turn"]}, "run_times": ["structure search with the learned potential PET-MAD, 2 runs (185 to 194 atoms): 607 to 662 s each on 16 vCPUs (Intel Xeon).", "r²SCAN relaxation of a contact's cell in our DFT code (194 atoms): 754 s on 32 vCPUs (Intel Xeon).", "r²SCAN single point of a contact's cell in our DFT code (194 atoms): 148 s on 32 vCPUs (Intel Xeon).", "r²SCAN single point of the bulk semiconductor in our DFT code (4 atoms): 5 s on 16 vCPUs (Intel Xeon).", "r²SCAN single points of the bulk references in our DFT code, 2 runs (2 to 4 atoms): 6 to 8 s each on 8 vCPUs (AMD EPYC, Intel Xeon).", "r²SCAN single points of the bulk references in our DFT code, 3 runs (1 to 4 atoms): 4 to 6 s each on 16 vCPUs (AMD EPYC)."]}